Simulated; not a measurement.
{"formula": "CeNiAl4", "space_group": "Cmcm", "property": "magnetic moments under pressure", "method": {"name": "r²SCAN, from cells of slightly less and more volume with the shape and atoms relaxed, at 0 K", "program": "dft", "known_error": "In our tests of r²SCAN on three strongly magnetic metals, the net moment's fall with pressure was within 12% of the measured one in two of them, but three times too small in YFe₂, and in 29 crystals whose d ln m/d ln V was 1 or more, another meta-GGA found no magnetic order in half, and typically differed by a factor of two in the rest."}, "notes": ["The remaining notes are on the crystal's structure and ground state.", "r²SCAN leaves the 4f electron of trivalent Ce at the Fermi level, which can make an insulator a metal. A partly filled 4f shell has several states in r²SCAN, and a calculation can end in one that is up to 0.1 eV per atom above the lowest.", "r²SCAN can give a metal moments that are too large, or that the real one lacks, and can choose the wrong order."], "caution": "The crystal's structure or ground state is in some doubt; see the notes after the results.", "values": {"log_moment_slope_with_log_volume": 1.79, "hydrostatic_bulk_modulus_GPa": 87.7}, "structure": {"cell": {"a": 4.113, "b": 15.631, "c": 6.597}, "sites": [["Ce", "4c", 0, 0.3856, 0.25], ["Ni", "4c", 0, 0.7257, 0.25], ["Al", "4a", 0, 0, 0], ["Al", "4c", 0, 0.5789, 0.25], ["Al", "8f", 0, 0.1911, 0.0537]], "relaxed_in": "r²SCAN", "starting_structure": "a calculated one from the Materials Project"}, "ground_state": {"method": "r²SCAN", "program": "dft", "energy_above_hull_meV_per_atom": 1, "magnetic_order": "antiferromagnetic"}, "notes_on_the_results": {"notes": ["With 2% less and more volume (steps of 0.02 in ln V), and the shape and atoms relaxed, in the same magnetic order, the pressure changes by +1.82 and −1.68 GPa, which is a bulk modulus of 87.7 GPa. Each 1% of volume changes a by 0.29%, b by 0.38% and c by 0.32%.", "The integral of the spin density's size, which is 0.17 μB per atom, changes by −3.82% when squeezed and by +3.33% when stretched, so d ln m/d ln V is 1.79.", "The remaining notes are on the crystal's structure and ground state.", "In its magnetic order, a distortion shifts atoms by up to 0.01 Å, which is averaged out in the structure that is given."]}, "run_times": {"this_property": ["r²SCAN relaxation in a fixed cell, with its SCF unconverged, 9 runs (24 atoms, 216 k-points, spin-polarised): 7.2 to 9.3 min each on 16 vCPUs (AMD EPYC), summing to 75 min.", "r²SCAN relaxation in a fixed cell, 9 runs (24 atoms, 216 k-points, spin-polarised): from 22 min (2 steps) to 39 min (4 steps) on 32 vCPUs (AMD EPYC), summing to 4.6 h.", "Together these used 167 vCPU-hours."]}}